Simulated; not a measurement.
{"formula": "LaZn2Ga5", "space_group": "Immm", "property": "orbital make-up of the electronic states", "method": {"name": "r²SCAN, with Löwdin's projections of the states", "program": "our DFT code", "known_error": "In our tests on 61 crystals, our DFT code and VASP agreed within 0.05 eV on a centre and 1 point on a share nine times in ten, but another choice of orbitals often changes a share by 10 to 60% of itself, and typically moves a centre by 0.1 eV, or by 0.3 for an early metal's d and 0.7 for a metal's p."}, "notes": ["Our DFT code projects the states on free atoms' orbitals, made orthogonal by Löwdin's method, and our own script averages over energy, so counts and shares are approximate.", "A shell's centre is the mean energy of the middle 80% of its filled states, over all its element's atoms, and its marks are the means around their 10% and 90% points. Its count includes its share of the bonds, so a formally empty shell has one too.", "In our tests against measurement (in arXiv:1505.05245 and arXiv:2007.11150), r²SCAN put the d states of Zn and Cd 1.6 to 3.2 eV too high.", "Energies are from the Fermi level, and states are counted down to −12 eV, or −17 for La 5d, Zn 3d, Ga 4s and Ga 4p. A shell may have gaps between its marks, so its centre is a mean and needn't be a level. Weight in a distant band can pull a mark far out, and the centre too.", "Densities of states are of both spins, and are converged to about 5%, except beside narrow peaks and in dips. Those at the Fermi level are averaged over about 0.1 eV, so beside a steep edge they take in its tail.", "The rest of the states lies in shells that aren't named, such as most elements' outer s, or in no orbital, as between the atoms. Most metals' empty p shells aren't projected on, so their neighbours' counts and shares take in part of that weight.", "The d shell of La is wide enough to take in part of the neighbours' states, so its weight in the filled states and at the Fermi level can be too high.", "The f shell of La is empty in the free atom, so its count is mixed in from other states, and its weight in the filled states and at the Fermi level depends much on the projection."], "values": {"filled_shells": {"La 5d": {"electrons_per_atom": 2.2, "centre_eV": -2.87, "lower_mark_eV": -7.4, "upper_mark_eV": -0.5}, "La 4f": {"electrons_per_atom": 0.2, "centre_eV": -1.48, "lower_mark_eV": -4.6, "upper_mark_eV": -0.2}, "Zn 3d": {"electrons_per_atom": 9.9, "centre_eV": -8.25, "lower_mark_eV": -8.5, "upper_mark_eV": -7.9}, "Ga 4s": {"electrons_per_atom": 1.2, "centre_eV": -6.45, "lower_mark_eV": -10.5, "upper_mark_eV": -1.7}, "Ga 4p": {"electrons_per_atom": 2.3, "centre_eV": -4.03, "lower_mark_eV": -8.9, "upper_mark_eV": -1.0}}, "states_at_the_fermi_level_per_eV_per_atom": 0.3, "mean_states_per_eV_per_atom_in_ranges_from_the_fermi_level": {"−1.5 to 0 eV": 0.29, "−0.3 to 0 eV": 0.25, "0 to 0.3 eV": 0.34, "0 to 1.5 eV": 0.63}, "shares_at_the_fermi_level_percent": {"Ga 4p": 40, "La 5d": 24, "Ga 4s": 20, "La 4f": 6, "Zn 3d": 1, "the rest": 9}, "states_at_the_fermi_level_per_eV_per_atom_of_its_element": {"La 5d": 0.56, "La 4f": 0.14, "Zn 3d": 0.011, "Ga 4s": 0.095, "Ga 4p": 0.19}}, "structure": {"cell": {"a": 4.283, "b": 6.886, "c": 10.33}, "sites": [["La", "2a", 0, 0, 0], ["Zn", "4j", 0.5, 0, 0.2556], ["Ga", "2d", 0.5, 0, 0.5], ["Ga", "8l", 0, 0.1888, 0.3663]], "relaxed_in": "r²SCAN", "starting_structure": "a calculated one from the Alexandria database"}, "ground_state": {"method": "r²SCAN", "program": "our DFT code", "energy_above_hull_meV_per_atom": 115, "magnetic_order": "none"}, "notes_on_the_results": {"notes": ["Within 1.5 eV of the Fermi level the density of states, per eV and atom and averaged over about 0.1 eV, is highest (1.72) at the upper end of that range. Within 1.5 eV of the Fermi level it is lowest (0.23) at −0.30 eV."]}, "run_times": {"this_property": ["Our DFT code, r²SCAN single point with density of states (8 atoms, 10×10×10 k-mesh, 18×18×18 k-mesh for the density of states): 45 s on 16 vCPUs (AMD EPYC)."]}}